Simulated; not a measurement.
{"formula": "TlMn2InBr8", "space_group": "C2/m", "property": "band gap", "method": {"name": "HSE06, without phonons or spin–orbit coupling, but for the values that name the coupling", "program": "dft", "known_error": "In our tests on 44 magnetic insulators of 3d metals, HSE06 missed the measured gap, mostly an edge of absorption, by 0.7 eV on average, and was usually too wide."}, "notes": ["Whether the gap is direct is judged in the zone of the magnetic cell, which is twice as large as the crystal's primitive cell and folds its bands.", "Excitations within a partly filled d shell can absorb light far below this gap.", "That is with the moments along c, and is only an estimate, since a magnet's band edges may be other states in the two methods.", "The remaining notes are on the crystal's structure and ground state.", "r²SCAN+U+rVV10 can choose the wrong magnetic order, or give one to a crystal that really has none."], "structure": {"cell": {"a": 10.701, "b": 7.624, "c": 9.412, "beta": 97.26}, "sites": [["Tl", "2a", 0, 0, 0], ["Mn", "4i", 0.3779, 0, 0.7249], ["In", "2c", 0, 0, 0.5], ["Br", "4i", 0.2452, 0, 0.4817], ["Br", "4i", 0.3094, 0, 0.961], ["Br", "8j", 0.0341, 0.244, 0.7105]], "relaxed_in": "r²SCAN+U+rVV10 (U = 1.7 eV on Mn)", "starting_structure": "a calculated one from the Alexandria database"}, "values": {"band_gap_eV": 3.03, "gap_type": "indirect, but nearly direct", "least_direct_gap_eV": 3.04, "band_gap_with_spin_orbit_eV": 2.97, "sizes_of_the_largest_moments_within_atomic_spheres_μB": {"Mn": 4.38}}, "ground_state": {"method": "r²SCAN+U+rVV10", "program": "dft", "energy_above_hull_meV_per_atom": 95, "band_gap_eV": 2.43, "band_gap_with_spin_orbit_eV": 2.37, "magnetic_order": "antiferromagnetic"}, "notes_on_the_results": {"notes": ["The gap with spin–orbit coupling is HSE06's, less the 0.06 eV that the coupling takes from the gap in r²SCAN+U+rVV10 on this structure."]}, "run_times": {"this_property": ["HSE06 single point with band energies (24 atoms, 12 k-points, bands at 6 k-points, spin-polarised): 84 s on 32 vCPUs (Intel Xeon)."]}}